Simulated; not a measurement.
{"formula": "La2Pd3AgSn4", "space_group": "P-4m2", "property": "Mössbauer parameters", "of": {"nucleus": "119Sn"}, "method": {"name": "r²SCAN", "program": "dft", "known_error": "In our tests its isomer shifts missed 27 measured ones by 0.12 mm/s on average, and its splittings were typically a quarter off, and too large for tin(II)."}, "notes": ["The parameters are for atoms at rest. Velocities are for the γ ray of 23.87 keV. The splitting has the sign of eQVzz, for the excited level's tabulated quadrupole moment Q of −132 mb (Stone, IAEA, INDC(NDS)-0833, 2021). A site's number counts its element's sites in the structure's order.", "The isomer shift is against CaSnO₃ or SnO₂, from the density at the nucleus by a straight line that is fitted to the measured shifts of 27 sites. How well it ranks similar crystals hasn't been tested.", "Spin–orbit coupling is left out, which can move the gradients at and beside Sn. In our tests it moved some heavy elements' by next to nothing, and Bi's in Bi₂Se₃ by over half."], "values": {"sites": {"Sn1": {"isomer_shift_mm_per_s": 1.76, "quadrupole_splitting_mm_per_s": 1.09, "Vzz_1e21_V_per_m2": -13.2, "asymmetry": 0, "Vzz_axis": "along c"}, "Sn2": {"isomer_shift_mm_per_s": 1.77, "quadrupole_splitting_mm_per_s": 1.06, "Vzz_1e21_V_per_m2": -12.8, "asymmetry": 0, "Vzz_axis": "along c"}, "Sn3": {"isomer_shift_mm_per_s": 1.75, "quadrupole_splitting_mm_per_s": -0.23, "Vzz_1e21_V_per_m2": 2.57, "asymmetry": 0.63, "Vzz_axis": "along c (towards a neighbouring Pd)"}}, "mean_isomer_shift_mm_per_s": 1.76}, "structure": {"cell": {"a": 4.593, "c": 10.945}, "sites": [["La", "2g", 0, 0.5, 0.2465], ["Pd", "1a", 0, 0, 0], ["Pd", "2g", 0, 0.5, 0.6269], ["Ag", "1b", 0.5, 0.5, 0], ["Sn", "1c", 0.5, 0.5, 0.5], ["Sn", "1d", 0, 0, 0.5], ["Sn", "2g", 0, 0.5, 0.8661]], "relaxed_in": "r²SCAN", "starting_structure": "a calculated one from the Alexandria database"}, "ground_state": {"method": "r²SCAN", "program": "dft", "energy_above_hull_meV_per_atom": 6, "magnetic_order": "none"}, "notes_on_the_results": {"notes": ["By Löwdin's projections, Sn1's valence shell holds 1.38 s and 2.79 p electrons, of which the p orbital along the axis of Vzz holds 1.07 electrons, and the two across it 0.86 each on average; Sn2's valence shell holds 1.38 s and 2.80 p electrons, of which the p orbital along the axis of Vzz holds 1.07 electrons, and the two across it 0.86 each on average; Sn3's valence shell holds 1.42 s and 3.07 p electrons, of which the p orbital along the axis of Vzz holds 0.98 electrons, and the two across it 1.04 each on average. These counts move charge from anions to cations, so they compare only between sites with like neighbours, and to about 0.03 electron. In our tests such counts followed large changes of a gradient, but not always those of about 10%. In a few test crystals an s electron was worth about +3.6 mm/s of shift, and a p electron −0.4."]}, "run_times": {"this_property": ["r²SCAN single point with electric field gradients (10 atoms, 1,620 k-points): 30 s on 16 vCPUs (AMD EPYC).", "r²SCAN single point with electric field gradients (10 atoms, 784 k-points): 56 s on 4 vCPUs (AMD EPYC).", "r²SCAN single point (10 atoms, 384 k-points): 43 s on 4 vCPUs (AMD EPYC).", "Together these used 15 vCPU-minutes."]}}